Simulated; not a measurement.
{"formula": "LiCeZrN3", "space_group": "P2_1/m", "property": "Bader charges", "method": {"name": "r²SCAN, with Bader's analysis of the density", "program": "our DFT code", "known_error": "In our tests on over 100 crystals, our DFT code's and VASP's mean charges of an element differed by 0.01 e in the median, and by about 0.3 e at most, in perchlorates, where our DFT code's match a calculation with all the electrons."}, "notes": ["Sites are numbered by element in the order of the structure's list, and are given only where an element's atoms differ by 0.05 e or more.", "A Bader charge is not an oxidation state: in a salt it's usually smaller, and in an alloy it also counts how the atoms share the space.", "Our own script averages the atoms' charges, and gives any maximum of the density on a bond between two like atoms of a non-metal or metalloid to those atoms.", "The remaining notes are on the crystal's structure and ground state.", "The gap in r²SCAN is typically 20 to 30% too narrow, by our tests."], "values": {"mean_charges_e": {"Li": 0.87, "Ce": 2.02, "Zr": 2.28, "N": -1.72}, "charges_of_unlike_sites_e": {"N1": -1.71, "N2": -1.67, "N3": -1.78}, "mean_basin_volumes_Å3": {"Li": 3.4, "Ce": 17.1, "Zr": 11.3, "N": 17.2}}, "structure": {"cell": {"a": 5.982, "b": 3.422, "c": 8.376, "beta": 103.76}, "sites": [["Li", "2e", 0.1615, 0.25, 0.0554], ["Ce", "2e", 0.8471, 0.25, 0.3056], ["Zr", "2e", 0.6376, 0.25, 0.6699], ["N", "2e", 0.2573, 0.25, 0.5074], ["N", "2e", 0.4681, 0.25, 0.2186], ["N", "2e", 0.9843, 0.25, 0.8142]], "relaxed_in": "r²SCAN", "starting_structure": "a calculated one from the Alexandria database"}, "ground_state": {"method": "r²SCAN", "program": "our DFT code", "energy_above_hull_meV_per_atom": 68, "magnetic_order": "none"}, "run_times": {"this_property": ["Our DFT code, r²SCAN single point with Bader charges (12 atoms, 240 k-points): 20 s on 4 vCPUs (AMD EPYC)."]}}